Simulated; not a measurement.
{"material": "amorphous SiO₂/largely crystalline HfO₂ with an oxide layer of 50% Al and 50% Tc", "family": "dipole layers between amorphous silica and largely crystalline hafnia", "design": {"dopant": "Tc", "codopant": "Al", "share": 50}, "added_cations_1e14_per_cm2": {"Al": 3.63, "Tc": 3.63}, "method": "Learned potentials made this structure. NEP89 quenched the two films, and PET-MAD relaxed them, and then, with every mass set to 25 u, melted the middle of the stack at 5000 K, held it at 3200 K for 4.5 ps, cooled it to 1400 K in 9 ps and then to 100 K, and relaxed it. r²SCAN at 500 eV (PAW, Γ point, dipole correction) then relaxed it for up to 12 steps, towards 0.12 eV/Å. Atoms tagged 0 stayed where the potentials put them, and those tagged 2 moved as one body. The undoped stacks' and crystalline oxides' values were calculated beforehand in the DFT code, with the same PAW files. A threshold shift is the vacuum step of a blank, which is the same stack with a layer of HfO₂, less this stack's. In trials with Tc alone, no chain of bonds joined the silica to the hafnia in 8 of 11 cells. The shift of such a cell is that of two separate faces with the oxide between them, and not of a bonded gate stack.", "check_against_measurements": "This method missed its check: for six elements, differences between mean shifts were 0.32 V off, where 0.25 was allowed and predicting no change gives 0.44. That supports a large change's direction, and not its size. The other quantities are unchecked. Measured with Al alone, in other stacks: +40 mV for each 10¹⁴/cm² (Suarez-Segovia et al., IEEE Electron Device Letters), and +0.12 V for 0.56 nm of its oxide (Zheng et al., IEEE Transactions on Electron Devices, 2022). No measured shift was compared for Tc.", "limits": "There is no silicon channel, gate metal or fixed charge, and the layer was put at the interface by hand. The potentials have no explicit long-range electrostatics. PET-MAD's energies favour large dipoles more than r²SCAN's do, so it probably exaggerates differences between layers. The slab's free faces can set its gap. The melt's height is fixed by an assumed volume for each oxide, which the added thickness mostly repeats.", "note": "This is one small glass. Its step scatters from glass to glass by 0.6 to 1.2 V, depending on the layer, so only the mean of many is a prediction. A state's shares are as the DFT code divides it among the atoms, and another division would give other shares.", "zero_of_the_shifts": "The blank only adds HfO₂ to HfO₂, which should shift nothing, yet its vacuum step lies 0.26 ± 0.05 V from that of the stack with no layer, for an unknown cause. So the zero of these shifts is unsure by about that much, and those from the blank were mostly more negative than the measured ones.", "r2SCAN": {"vacuum_step_hafnia_less_silica_eV": -1.135, "slab_gap_eV": 1.085, "highest_filled_state_shares": {"Si": 0.0, "O": 0.95, "Hf": 0.05, "Al": 0.0, "Tc": 0.0}, "lowest_empty_state_shares": {"Si": 0.0, "O": 0.5, "Hf": 0.02, "Al": 0.01, "Tc": 0.48}, "threshold_shift_V": -0.284, "largest_force_left_eV_per_angstrom": 0.662, "dopants": {"Al": {"effective_coordination_number": 4.2, "oxygen_bond_angstrom": 1.792, "share_of_its_oxygens_on_Si": 0.35, "share_of_its_oxygens_on_Hf": 0.59}, "Tc": {"effective_coordination_number": 4.1, "oxygen_bond_angstrom": 1.738, "share_of_its_oxygens_on_Si": 0.11, "share_of_its_oxygens_on_Hf": 0.56}}, "Si_O_Si_bridges": 44, "oxygens_on_one_Si": 8, "O_O_bonds": 0}, "structure_from_the_learned_potentials": {"cell_angstrom": [10.5, 10.5, 30.0], "elements": "Si O O Si Si Si Si O O Si Si O Si O O O O O O Si O O Si O O O O Si O Si O Si O O O O O O Si O O O Si O Si O Si Si O Si O Si Si O O Si O O O O O O O Si O Si O O O O O O O O O Hf Hf Hf O O O Hf O Hf O Hf O Hf Hf Hf O O O Hf O O Hf Hf O O Hf Hf O O O Hf O O Hf O O Hf O O O O O Hf Hf O O Hf O O Hf O O Hf Hf O O O O O O O O O O O Hf O O O O Al O O O O O Tc Tc Al O Al O Al O O O O O O O Tc O O O O Tc O", "tags": "0001100000110101011101100110010111110111010011111000110111100100101010101212122222122221221121121121212111221112112121221122122221112112112111221111111111111111111111111111", "positions_angstrom": [[0.76, 0.581, 5.709], [4.452, 4.374, 7.874], [8.65, 3.185, 6.598], [0.903, 4.67, 12.692], [9.551, 3.614, 10.284], [4.683, 7.5, 6.408], [5.706, 1.906, 5.801], [0.191, 9.733, 6.415], [2.17, 0.05, 5.056], [8.631, 1.666, 6.008], [6.278, 7.17, 10.454], [6.779, 6.243, 11.706], [9.533, 9.768, 7.558], [8.121, 2.927, 15.31], [4.379, 6.017, 5.795], [0.18, 4.314, 11.241], [1.183, 1.844, 6.634], [3.187, 10.269, 11.424], [8.009, 3.794, 10.879], [7.075, 3.815, 12.235], [5.341, 3.475, 5.536], [5.913, 10.207, 8.992], [3.87, 3.73, 11.934], [3.704, 10.429, 7.311], [3.813, 7.754, 7.764], [5.742, 0.602, 11.402], [7.817, 4.825, 13.341], [9.352, 4.511, 7.201], [2.787, 3.875, 5.898], [1.434, 7.586, 13.641], [4.206, 8.718, 5.418], [7.787, 1.64, 14.296], [10.237, 10.07, 8.95], [8.862, 6.292, 14.655], [5.45, 4.048, 12.276], [8.258, 0.087, 10.562], [7.197, 1.58, 5.258], [6.593, 8.666, 10.96], [3.199, 4.412, 8.945], [4.672, 7.07, 10.165], [8.646, 0.603, 7.251], [3.786, 4.028, 10.361], [1.56, 3.396, 6.845], [2.054, 3.38, 8.39], [3.337, 7.33, 9.251], [0.742, 6.242, 13.03], [1.95, 9.28, 11.178], [4.173, 0.973, 11.157], [2.297, 8.458, 9.792], [7.62, 7.162, 7.557], [9.89, 1.242, 5.015], [4.726, 0.668, 8.341], [6.686, 10.181, 10.448], [0.062, 3.916, 13.845], [8.622, 8.436, 7.554], [9.861, 0.374, 10.304], [7.107, 6.848, 9.077], [3.988, 1.376, 9.574], [3.76, 1.928, 17.677], [9.582, 4.357, 8.798], [0.354, 4.46, 6.566], [0.537, 10.161, 11.236], [4.675, 0.869, 5.081], [4.265, 4.461, 6.25], [9.952, 2.005, 10.204], [3.661, 10.243, 5.686], [2.571, 5.907, 9.073], [8.454, 5.859, 6.972], [2.168, 8.205, 12.338], [5.608, 1.663, 7.418], [6.382, 2.022, 17.172], [6.298, 7.531, 6.67], [7.542, 4.788, 21.111], [6.592, 1.568, 24.982], [2.598, 8.798, 20.453], [5.154, 1.567, 23.457], [6.471, 8.613, 19.783], [10.409, 5.063, 23.452], [6.266, 10.316, 23.17], [9.036, 5.061, 24.921], [3.74, 6.823, 22.977], [10.404, 1.567, 23.454], [7.228, 6.874, 19.234], [5.151, 8.568, 23.462], [3.738, 10.32, 22.974], [7.739, 10.316, 24.554], [8.998, 3.307, 22.969], [3.725, 6.89, 20.844], [7.742, 6.815, 24.555], [7.742, 3.312, 24.552], [1.669, 3.457, 17.671], [9.606, 4.53, 16.54], [3.78, 8.572, 24.934], [7.769, 3.673, 17.331], [3.635, 3.599, 19.76], [8.992, 6.817, 22.97], [3.875, 10.398, 20.801], [1.184, 7.902, 19.194], [1.34, 8.568, 24.982], [0.901, 3.414, 20.043], [2.489, 6.817, 24.559], [9.136, 3.295, 20.863], [6.275, 3.315, 23.161], [7.936, 10.063, 19.279], [10.438, 8.525, 21.256], [5.947, 3.52, 20.615], [1.025, 3.315, 23.162], [6.597, 5.063, 24.982], [5.693, 6.033, 17.788], [3.727, 2.138, 12.153], [6.524, 0.68, 14.82], [2.491, 3.315, 24.556], [4.9, 5.255, 21.3], [2.117, 6.283, 19.932], [1.018, 6.817, 23.168], [5.054, 8.676, 21.35], [1.016, 10.318, 23.168], [0.165, 5.003, 18.136], [2.487, 10.318, 24.558], [9.032, 8.567, 24.925], [7.64, 9.981, 16.88], [9.26, 10.054, 20.884], [3.782, 1.568, 24.931], [3.747, 3.314, 22.973], [6.441, 9.181, 15.388], [6.267, 6.818, 23.171], [1.345, 5.064, 24.982], [10.403, 8.568, 23.454], [5.158, 5.064, 23.458], [10.36, 9.785, 18.968], [7.48, 2.28, 20.477], [10.111, 9.859, 16.442], [8.988, 10.318, 22.968], [7.827, 8.474, 21.221], [4.933, 10.009, 19.09], [6.592, 8.566, 24.985], [4.942, 1.587, 21.265], [6.991, 5.245, 16.523], [1.34, 1.57, 24.983], [9.985, 6.662, 19.259], [8.649, 6.497, 20.831], [2.373, 1.112, 19.738], [3.786, 5.066, 24.927], [9.032, 1.562, 24.927], [2.441, 7.256, 14.849], [9.165, 4.409, 14.758], [9.003, 4.057, 18.929], [8.744, 7.72, 12.385], [10.034, 1.439, 21.28], [4.439, 2.446, 15.152], [0.381, 8.708, 14.056], [2.271, 2.786, 19.196], [7.76, 6.841, 13.393], [2.594, 6.942, 16.529], [6.22, 7.52, 14.01], [9.659, 9.674, 14.664], [4.594, 10.221, 16.324], [4.335, 8.887, 17.834], [8.188, 8.715, 14.687], [9.166, 1.666, 17.732], [9.106, 0.738, 14.168], [6.116, 4.179, 18.709], [7.369, 2.363, 12.912], [4.739, 7.421, 19.157], [10.064, 5.095, 21.407], [4.882, 1.516, 16.461], [5.734, 8.092, 16.97], [3.945, 5.909, 16.964], [2.671, 8.427, 17.634], [1.096, 6.559, 17.372], [9.095, 10.48, 17.758], [2.549, 4.38, 12.641]]}, "structure_after_r2SCAN": {"cell_angstrom": [10.5, 10.5, 30.0], "elements": "Si O O Si Si Si Si O O Si Si O Si O O O O O O Si O O Si O O O O Si O Si O Si O O O O O O Si O O O Si O Si O Si Si O Si O Si Si O O Si O O O O O O O Si O Si O O O O O O O O O Hf Hf Hf O O O Hf O Hf O Hf O Hf Hf Hf O O O Hf O O Hf Hf O O Hf Hf O O O Hf O O Hf O O Hf O O O O O Hf Hf O O Hf O O Hf O O Hf Hf O O O O O O O O O O O Hf O O O O Al O O O O O Tc Tc Al O Al O Al O O O O O O O Tc O O O O Tc O", "tags": "0001100000110101011101100110010111110111010011111000110111100100101010101212122222122221221121121121212111221112112121221122122221112112112111221111111111111111111111111111", "positions_angstrom": [[0.76, 0.581, 5.709], [4.452, 4.374, 7.874], [8.65, 3.185, 6.598], [0.848, 4.62, 12.685], [9.52, 3.579, 10.254], [4.683, 7.5, 6.408], [5.706, 1.906, 5.801], [0.191, 9.733, 6.415], [2.17, 0.05, 5.056], [8.631, 1.666, 6.008], [6.224, 7.186, 10.392], [6.713, 6.201, 11.623], [9.533, 9.768, 7.558], [8.064, 2.847, 15.245], [4.379, 6.017, 5.795], [0.112, 4.288, 11.239], [1.183, 1.844, 6.634], [3.2, 10.186, 11.416], [7.952, 3.702, 10.802], [7.026, 3.664, 12.159], [5.341, 3.475, 5.536], [5.909, 10.201, 8.988], [3.815, 3.679, 11.914], [3.704, 10.429, 7.311], [3.813, 7.754, 7.764], [5.711, 0.582, 11.388], [7.76, 4.694, 13.235], [9.352, 4.511, 7.201], [2.787, 3.875, 5.898], [1.38, 7.54, 13.62], [4.206, 8.718, 5.418], [7.762, 1.558, 14.233], [10.222, 10.045, 8.959], [8.727, 6.222, 14.519], [5.413, 3.955, 12.241], [8.245, 0.074, 10.572], [7.197, 1.58, 5.258], [6.58, 8.652, 10.945], [3.193, 4.412, 8.933], [4.626, 7.085, 10.158], [8.646, 0.603, 7.251], [3.76, 4.029, 10.356], [1.56, 3.396, 6.845], [2.054, 3.38, 8.39], [3.296, 7.326, 9.224], [0.679, 6.193, 13.022], [1.917, 9.25, 11.159], [4.138, 0.926, 11.139], [2.25, 8.442, 9.765], [7.62, 7.162, 7.557], [9.89, 1.242, 5.015], [4.726, 0.668, 8.341], [6.675, 10.176, 10.441], [0.002, 3.863, 13.828], [8.622, 8.436, 7.554], [9.848, 0.359, 10.303], [7.088, 6.841, 9.064], [3.962, 1.354, 9.568], [3.415, 1.925, 17.296], [9.582, 4.357, 8.798], [0.354, 4.46, 6.566], [0.526, 10.155, 11.236], [4.675, 0.869, 5.081], [4.265, 4.461, 6.25], [9.943, 1.982, 10.175], [3.661, 10.243, 5.686], [2.547, 5.898, 9.051], [8.454, 5.859, 6.972], [2.093, 8.155, 12.305], [5.608, 1.663, 7.418], [6.12, 2.139, 17.04], [6.298, 7.531, 6.67], [7.429, 4.828, 21.106], [6.492, 1.599, 24.954], [2.513, 8.85, 20.41], [5.054, 1.598, 23.428], [6.415, 8.645, 19.754], [10.309, 5.093, 23.424], [6.166, 10.347, 23.141], [8.937, 5.092, 24.892], [3.64, 6.853, 22.949], [10.304, 1.597, 23.425], [7.169, 6.903, 19.223], [5.051, 8.599, 23.434], [3.638, 10.351, 22.946], [7.639, 10.346, 24.526], [8.898, 3.338, 22.941], [3.64, 6.93, 20.814], [7.642, 6.845, 24.526], [7.642, 3.342, 24.524], [1.322, 3.539, 18.135], [9.472, 4.569, 16.448], [3.68, 8.603, 24.906], [7.664, 3.668, 17.3], [3.884, 3.514, 19.431], [8.892, 6.848, 22.942], [3.808, 10.415, 20.781], [1.127, 7.964, 19.16], [1.24, 8.598, 24.953], [1.588, 3.487, 20.755], [2.389, 6.848, 24.531], [8.948, 3.321, 20.845], [6.175, 3.346, 23.133], [7.883, 10.115, 19.267], [10.356, 8.552, 21.228], [5.818, 3.557, 20.577], [0.925, 3.345, 23.133], [6.498, 5.094, 24.954], [5.667, 6.061, 17.764], [3.644, 2.089, 12.111], [6.51, 0.605, 14.741], [2.391, 3.345, 24.527], [4.768, 5.274, 21.243], [2.036, 6.349, 19.87], [0.918, 6.847, 23.14], [4.974, 8.697, 21.32], [0.916, 10.348, 23.14], [-0.032, 5.162, 18.03], [2.387, 10.349, 24.53], [8.932, 8.598, 24.896], [7.582, 10.234, 16.899], [9.189, 10.084, 20.875], [3.682, 1.598, 24.902], [3.647, 3.344, 22.945], [6.451, 9.163, 15.392], [6.167, 6.848, 23.142], [1.245, 5.095, 24.953], [10.303, 8.598, 23.426], [5.058, 5.095, 23.429], [10.292, 9.881, 18.965], [7.336, 2.295, 20.402], [10.113, 10.076, 16.435], [8.888, 10.348, 22.939], [7.75, 8.512, 21.202], [4.878, 10.046, 19.067], [6.492, 8.597, 24.956], [4.826, 1.622, 21.249], [6.902, 5.232, 16.446], [1.24, 1.601, 24.955], [9.876, 6.775, 19.193], [8.573, 6.524, 20.809], [2.363, 1.125, 19.678], [3.686, 5.096, 24.898], [8.932, 1.592, 24.899], [2.416, 7.217, 14.8], [9.06, 4.334, 14.687], [8.939, 4.1, 18.901], [8.63, 7.77, 12.423], [9.947, 1.511, 21.213], [4.363, 2.277, 14.843], [0.331, 8.652, 14.071], [2.324, 2.864, 19.425], [7.647, 6.714, 13.232], [2.549, 6.99, 16.5], [6.27, 7.546, 13.967], [9.665, 9.678, 14.689], [4.561, 10.189, 16.276], [4.304, 8.919, 17.813], [8.26, 8.752, 15.096], [9.108, 1.773, 17.801], [9.085, 0.672, 14.044], [6.158, 4.254, 18.685], [7.331, 2.231, 12.828], [4.676, 7.443, 19.136], [9.994, 5.089, 21.307], [4.69, 1.504, 16.279], [5.786, 8.155, 17.034], [3.917, 5.99, 16.93], [2.638, 8.474, 17.588], [1.023, 6.645, 17.296], [9.049, 10.57, 17.745], [2.494, 4.328, 12.626]]}, "run_times": ["melt and quench of 2 cells with the learned potential PET-MAD, 64 runs (172 atoms): 3,551 to 6,414 s each on 4 vCPUs (AMD EPYC, Intel Xeon).", "r²SCAN relaxation, 128 runs (172 atoms): 168 to 1,793 s each on 16 vCPUs (AMD EPYC, Intel Xeon).", "HSE06 single point, 2 runs (172 atoms): 1,101 to 1,253 s each on 16 vCPUs (AMD EPYC, Intel Xeon)."]}